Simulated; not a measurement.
{"formula": "Tl4Pa3NbO12", "space_group": "Im-3m", "property": "Bader charges", "method": {"name": "r²SCAN, with Bader's analysis of the density", "program": "our DFT code", "known_error": "In our tests on over 100 crystals, our DFT code's and VASP's mean charges of an element differed by 0.01 e in the median, and by about 0.3 e at most, in perchlorates, where our DFT code's match a calculation with all the electrons."}, "notes": ["A Bader charge is not an oxidation state: in a salt it's usually smaller, and in an alloy it also counts how the atoms share the space.", "Our own script averages the atoms' charges, and gives any maximum of the density on a bond between two like atoms of a non-metal or metalloid to those atoms.", "The values leave out spin–orbit coupling.", "The remaining notes are on the crystal's structure and ground state.", "Few compounds of Pa have been made, so a missing competing phase is likelier than usual.", "Where empty 5f levels set the gap, that in r²SCAN can be far narrower than a hybrid functional's, and we haven't tested it against measurement.", "With spin–orbit coupling a gap in r²SCAN is usually too narrow, so it needn't be nearer the real one than the gap without."], "structure": {"cell": {"a": 8.592}, "sites": [["Tl", "8c", 0.25, 0.25, 0.25], ["Pa", "6b", 0, 0.5, 0.5], ["Nb", "2a", 0, 0, 0], ["O", "12d", 0.25, 0, 0.5], ["O", "12e", 0.237, 0, 0]], "relaxed_in": "r²SCAN", "starting_structure": "a calculated one from the Alexandria database"}, "values": {"mean_charges_e": {"Tl": 0.75, "Pa": 2.98, "Nb": 2.87, "O": -1.23}, "mean_basin_volumes_Å3": {"Tl": 24.5, "Pa": 15.3, "Nb": 9.4, "O": 13.7}}, "ground_state": {"method": "r²SCAN", "program": "our DFT code", "energy_above_hull_meV_per_atom": 32, "magnetic_order": "none"}, "run_times": {"this_property": ["Our DFT code, r²SCAN single point with Bader charges (20 atoms, 5×5×5 k-mesh): 26 s on 4 vCPUs (Intel Xeon)."]}}